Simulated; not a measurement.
{"formula": "BaMg4", "space_group": "I4/mmm", "property": "electric field gradients and quadrupole couplings", "method": {"name": "r²SCAN", "program": "dft", "known_error": "In our tests on 74 crystals, 83 quadrupole couplings of various elements lay typically 10% from the measured ones, and within 25% four times in five, though small ones can be far off."}, "notes": ["The gradients are for atoms at rest. Vzz is the tensor's principal value of largest size. A coupling is the size of eQVzz/h, for the isotope's tabulated quadrupole moment Q (Stone, IAEA, INDC(NDS)-0833, 2021)."], "caution": "Some of these results are doubtful; see the notes after them.", "structure": {"cell": {"a": 7.34, "c": 5.574}, "sites": [["Ba", "2a", 0, 0, 0], ["Mg", "8j", 0.1973, 0.5, 0]], "relaxed_in": "r²SCAN", "starting_structure": "a calculated one from the Alexandria database"}, "values": {"sites": {"Ba": {"Vzz_1e21_V_per_m2": -1.35, "asymmetry": 0.0, "isotope": "137Ba", "quadrupole_coupling_size_MHz": 7.72, "highest_NQR_line_MHz": 3.86}, "Mg": {"Vzz_1e21_V_per_m2": 0.58, "asymmetry": 0.55, "Vzz_axis": "along c", "isotope": "25Mg", "quadrupole_coupling_size_MHz": 2.77, "highest_NQR_line_MHz": 0.789}}}, "ground_state": {"method": "r²SCAN", "program": "dft", "energy_above_hull_meV_per_atom": 82, "magnetic_order": "none"}, "notes_on_the_results": {"notes": ["At Ba, a coarser mesh of k-points may change the gradient by up to a quarter, or by 0.04 × 10²¹ V/m² where it is small."]}, "run_times": {"this_property": ["r²SCAN single point with electric field gradients, 2 runs (5 atoms): 12 s (1,215 k-points) and 17 s (2,560 k-points) on 4 vCPUs (AMD EPYC)."]}}